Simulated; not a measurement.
{"formula": "BaNbVO6", "space_group": "P3", "property": "orbital make-up of the electronic states", "method": {"name": "r²SCAN, with Löwdin's projections of the states", "program": "our DFT code", "known_error": "In our tests on 61 crystals, our DFT code and VASP agreed within 0.05 eV on a centre and 1 point on a share nine times in ten, but another choice of orbitals often changes a share by 10 to 60% of itself, and typically moves a centre by 0.1 eV, or by 0.3 for an early metal's d and 0.7 for a metal's p."}, "notes": ["Our DFT code projects the states on free atoms' orbitals, made orthogonal by Löwdin's method, and our own script averages over energy, so counts and shares are approximate.", "A shell's centre is the mean energy of the middle 80% of its filled states, over all its element's atoms, and its marks are the means around their 10% and 90% points. Its count includes its share of the bonds, so a formally empty shell has one too.", "What a shell has below the lowest energy that is counted, as in the 2s bands of N, O and F, is left out, so its count can be short.", "Energies are from the valence-band top, and states are counted down to −12 eV, or −17 for Ba 5p. A shell may have gaps between its marks, so its centre is a mean and needn't be a level. Weight in a distant band can pull a mark far out, and the centre too.", "The shares of the highest filled and the lowest empty state are means over any states that are degenerate with them. Those within 0.3 eV can differ, since a flatter band nearby can outweigh that state.", "The rest of the states lies in shells that aren't named, such as most elements' outer s, or in no orbital, as between the atoms. Most metals' empty p shells aren't projected on, so their neighbours' counts and shares take in part of that weight.", "The empty d shell of Ba is projected on for the shares, and not for the counts.", "The d shell of Ba is wide enough to take in part of the neighbours' states, so its weight in the filled states can be too high.", "These states are calculated without spin–orbit coupling, which would split Ba 5p.", "The remaining notes are on the crystal's structure and ground state.", "In our tests on thirteen oxides of pentavalent V, the gap in r²SCAN was from 13% narrower than the measured one to 30% wider, and more often wider."], "values": {"filled_shells": {"Ba 5p": {"electrons_per_atom": 5.9, "centre_eV": -9.91, "lower_mark_eV": -10.0, "upper_mark_eV": -9.0}, "Nb 4d": {"electrons_per_atom": 2.5, "centre_eV": -3.16, "lower_mark_eV": -4.2, "upper_mark_eV": -1.2}, "V 3d": {"electrons_per_atom": 2.9, "centre_eV": -3.28, "lower_mark_eV": -4.2, "upper_mark_eV": -1.5}, "O 2p": {"electrons_per_atom": 4.9, "centre_eV": -1.96, "lower_mark_eV": -4.0, "upper_mark_eV": -0.4}}, "shares_within_0.3_eV_of_the_valence_band_top_percent": {"O 2p": 94, "Ba 5d": 1, "V 3d": 1, "Nb 4d": 1, "the rest": 3}, "shares_within_0.3_eV_of_the_conduction_band_bottom_percent": {"V 3d": 70, "O 2p": 23, "Nb 4d": 4, "Ba 5d": 1, "the rest": 3}, "shares_of_the_highest_filled_state_percent": {"O 2p": 92, "V 3d": 2, "Nb 4d": 1, "the rest": 5}, "shares_of_the_lowest_empty_state_percent": {"V 3d": 72, "O 2p": 16, "Nb 4d": 8, "Ba 5d": 1, "the rest": 2}}, "structure": {"cell": {"a": 5.203, "c": 5.691}, "sites": [["Ba", "1a", 0, 0, 0], ["Nb", "1b", "1/3", "2/3", 0.4543], ["V", "1c", "2/3", "1/3", 0.5493], ["O", "3d", 0.3961, 0.0156, 0.3083], ["O", "3d", 0.4084, 0.397, 0.6957]], "relaxed_in": "r²SCAN", "starting_structure": "a calculated one from the Alexandria database"}, "ground_state": {"method": "r²SCAN", "program": "our DFT code", "energy_above_hull_meV_per_atom": 58, "magnetic_order": "none"}, "notes_on_the_results": {"notes": ["The highest energy at which Ba 5p holds most of the states is −9.75 eV, and the next band begins 5.40 eV above that."]}, "run_times": {"this_property": ["Our DFT code, r²SCAN single point with density of states, 2 runs (9 atoms, 180 k-points, 1,440-point k-mesh for the density of states): 16 to 20 s each on 16 vCPUs (AMD EPYC).", "Of these, the runs added for the analysis of the shells (methods run: r²SCAN) used 4.3 vCPU-minutes.", "Of these, the runs added for the analysis of the band edges (methods run: r²SCAN) used 5.3 vCPU-minutes.", "A calculation may also rest on runs that weren't added for it."]}}